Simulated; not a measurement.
{"formula": "Zr2FeSi", "space_group": "Amm2", "property": "Bader charges", "method": {"name": "r²SCAN, with Bader's analysis of the density", "program": "our DFT code", "known_error": "In our tests on over 100 crystals, our DFT code's and VASP's mean charges of an element differed by 0.01 e in the median, and by about 0.3 e at most, in perchlorates, where our DFT code's match a calculation with all the electrons."}, "notes": ["A Bader charge is not an oxidation state: in a salt it's usually smaller, and in an alloy it also counts how the atoms share the space.", "Our own script averages the atoms' charges, and gives any maximum of the density on a bond between two like atoms of a non-metal or metalloid to those atoms.", "Electrons between the atoms, as in an electride, count as an atom's unless the density has a maximum there.", "The remaining notes are on the crystal's structure and ground state.", "r²SCAN puts the magnetic metals Cr, Fe and Co too low in energy beside many of their compounds, so one that has been made can seem unstable, most of all where that element is among its competing phases.", "r²SCAN can give a metal moments that are too large, or that the real one lacks, and can choose the wrong order."], "values": {"mean_charges_e": {"Zr": 1.36, "Fe": -1.14, "Si": -1.59}, "mean_basin_volumes_Å3": {"Zr": 15.4, "Fe": 18.8, "Si": 21.6}}, "structure": {"cell": {"a": 3.904, "b": 3.608, "c": 10.096}, "sites": [["Zr", "2a", 0, 0, 0], ["Zr", "2b", 0.5, 0, 0.2872], ["Fe", "2a", 0, 0, 0.7276], ["Si", "2b", 0.5, 0, 0.5745]], "relaxed_in": "r²SCAN", "starting_structure": "a calculated one from the Alexandria database"}, "ground_state": {"method": "r²SCAN", "program": "our DFT code", "energy_above_hull_meV_per_atom": 136, "magnetic_order": "antiferromagnetic"}, "run_times": {"this_property": ["Our DFT code, r²SCAN single point with Bader charges (8 atoms, 600 k-points, spin-polarised): 38 s on 16 vCPUs (Intel Xeon)."]}}